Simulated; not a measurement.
{"formula": "Tm3Al2", "space_group": "P4_2/mnm", "property": "electron–phonon coupling and superconductivity", "method": {"name": "An attempt at harmonic phonons and their coupling to the electrons by linear response in r²SCAN, without spin–orbit coupling, and then at the isotropic Eliashberg equations, with an assumed μ* of 0.13, the conventional value (arXiv:cond-mat/9604124), which we take at the phonons' root mean square energy", "program": "our DFT code", "known_error": "In our tests on 39 superconductors it gave 0.3 to 5.5 times the measured transition temperature, and typically 1.3 times, on 20 its λ was typically 1.5 times the value inferred from experiment, and a few metals that hardly superconduct, or don't, got transitions of up to 12 K, but no crystal in those tests has 4f moments."}, "notes": ["Our DFT code relaxed the crystal again in r²SCAN, where its volume is the same. Linear response gave its harmonic phonons and their coupling to the electrons, on a mesh that stands for a supercell 11 Å wide. The electrons' smearing of 0.4 eV, with which the phonons were calculated, can hide a weak charge-density wave. For the sums over the Fermi surface, the phonons and their coupling were interpolated onto a much denser mesh.", "The 4f moments of Tm, which would break the pairs and could remove any transition, are left out.", "The remaining notes are on the crystal's structure and ground state.", "Tm is calculated as trivalent, with its 4f electrons held in the core, so their moment and levels are left out. Its PAW file is pslibrary's, regenerated with an added f projector that was set by agreement with VASP."], "caution": "Some of these results are doubtful; see the notes after them.", "values": {"electron_phonon_coupling_lambda": null, "superconducting_temperature_without_4f_moments_K": null}, "structure": {"cell": {"a": 8.08, "c": 7.498}, "sites": [["Tm", "4d", 0, 0.5, 0.25], ["Tm", "4f", 0.1518, 0.1518, 0], ["Tm", "4g", 0.2985, 0.7015, 0], ["Al", "8j", 0.3809, 0.3809, 0.1984]], "relaxed_in": "r²SCAN", "starting_structure": "a calculated one from the Materials Project"}, "ground_state": {"method": "r²SCAN", "program": "our DFT code", "energy_above_hull_meV_per_atom": 11, "magnetic_order_without_4f_moments": "antiferromagnetic"}, "notes_on_the_results": {"notes": ["No value is given. The ground state has moments, which a run in PBEsol didn't keep, and this calculation is of the crystal without them.", "The run's numbers follow all the same. They may be far off.", "Coupling: λ = 0.34, with 0.56 states per eV per atom at r²SCAN's Fermi level. The density of states is averaged over much less than 0.1 eV, and a mean over that range differs from it. The phonons that couple have a logarithmic mean of 10.8 meV and a root mean square of 15.4 meV, so λ⟨ω²⟩ = 81 meV². That product goes inversely as the mass of the atoms that move, so it weighs light atoms most, and compares the strength of scattering only between crystals of like masses. The highest phonon is 39.0 meV.", "Phonons under 9.2 meV give half of λ. By wavevector, the 39% of the zone that couples most strongly gives half. The three lowest of the 60 branches give 10%. By the atoms that move, Tm gives 0.27 and Al gives 0.07.", "Transition: the isotropic Eliashberg equations give none down to 0.1 K with an assumed repulsion of μ* = 0.13, and 0.17 K with 0.10.", "The coupling makes the electrons 1 + λ = 1.34 times as heavy, and with that their heat capacity over the temperature is γ = 8.80 mJ/(mol K²) per formula unit. The bands alone give a plasma energy of E = 1.5 eV and a Fermi speed of v = 0.20 × 10⁶ m/s, in the mean over directions. With no isotropic transition, no gap, penetration depth or coherence length is given.", "With an eighth of the points on the mesh for the Fermi surface, λ comes out 1% lower. The density of states on the mesh for the Fermi surface is 4% above the converged one, so λ is probably about as much too high. The figure that is given for the states at the Fermi level is the converged one, and not the mesh's. The phonons' own mesh wasn't refined. At q = (0, 0, 0.5), q = (0.5, 0, 0), q = (0.5, 0, 0.5) and q = (0.5, 0.5, 0) in the reciprocal axes of the cell that is given, where a distortion would double the primitive cell, the phonons are merely interpolated, so an instability there could be missed.", "The remaining notes are on the crystal's structure and ground state.", "Only some starts reach its moments, and DFT often gives such a metal moments that the real one lacks, so this one's may not be real. In the real crystal, ordered 4f spins can induce such weak moments, and set their order."]}, "run_times": {"this_property": ["Our DFT code, r²SCAN single point (20 atoms, 3×3×3 k-mesh): 15 s on 4 vCPUs (Intel Xeon).", "Our DFT code, r²SCAN single point (20 atoms, 180 k-points): 21 s on 16 vCPUs (Intel Xeon).", "Our DFT code, r²SCAN relaxation (20 atoms, 5×5×5 k-mesh, 2 steps): 14 s on 16 vCPUs (Intel Xeon).", "Our DFT code, r²SCAN DFPT electron–phonon coupling with its ground state, Boltzmann resistivity and Eliashberg equations (20 atoms, 54 k-points, 2-point q-mesh, 1,024-point fine k- and q-mesh): 2.8 h on 60 vCPUs (Intel Xeon).", "Together these used 167 vCPU-hours."]}}